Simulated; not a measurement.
{"film": "amorphous In–Si oxide (In:Si = 5:1)", "atoms_in_a_cell": {"In": 50, "Si": 10, "O": 95}, "method": "Plane-wave PAW calculations in our DFT code, on periodic amorphous cells of 52 to 72 metal atoms, which a learned potential quenched and r²SCAN relaxed. The other methods are single points there, and the nuclei are at rest. DD-PBE0 has 1/ε∞ of exact exchange, and HISS is a double range-separated hybrid. DD-RSH-CAM has Thomas and Fermi's range here, counting any filled outer d shells, which isn't fitted to ε(q) as the published method's is. In the gaps that share is 0.274 and that range 1.26 Å⁻¹, while for ε∞ DD-PBE0's share is 1.11 over r²SCAN's ε∞ of the cell. The structures are from the one k-point (¼, ¼, ¼), and the levels and masses from a 2×2×2 mesh that includes Γ. Permittivities are by perturbation theory, with the field on a shifted 2×2×2 mesh in r²SCAN, and at that one k-point in DD-PBE0, which lowered a hybrid's ε∞ by 1% in a cell of InGaZnO₄. The middle of the smooth cutoff is at 540 eV, or 510 in the hybrids and 570 in TASK, and the ageing's trials were at 330.", "film's_making": "The film is modelled by 6 cubic and periodic cells of 155 atoms, with no surface and no hydrogen of their own. They're fully oxidised (In at +3, Si at +4), so no cation dopes them, and they have no carriers. A learned potential cooled each from a melt, at 30 K/ps from 1,900 to 700 K, at no pressure. Its cations began mixed at random, and cells so small can't show whether they would separate. r²SCAN relaxed the cells to zero pressure, though a cube keeps a shear stress, mostly of 1 to 2 GPa, and aged them: it put a vacancy (neutral, and +2) or a proton at each O, or a hydride beside each metal atom, relaxed, undid that and relaxed again, and kept forms that were over 0.04 eV lower with no O–O or metal–metal bond. A wider search can still find lower ones. A sputtered or ALD film isn't made so, and its structure may differ.", "definitions": "The gap is from the highest filled level to the lowest empty one. The former is a localised tail state, so it isn't a Tauc gap. An edge's zero is the electrostatic potential within 0.5 Å of the O nuclei, less the free atom's, as a mean. It depends on the PAW datasets, so only changes between films in one method mean anything. Those aren't band offsets, since the zero moves with O's neighbours, as a core level does. The mass is the mean of three at the conduction band's minimum, with no carriers. The ions' part is harmonic and at fixed strain, and one soft mode can raise it greatly, so a film's is its cells' median. A metal atom is bonded to each O within 2.65 Å for In and 2.15 Å for Si. The number of atoms that a state is spread over is the inverse of the sum of their shares' squares. Bragg strength is the mean of the three largest |⟨exp(ik·r)⟩|², and crystal-like atoms are counted by Steinhardt's q₆, each for the more ordered of the cations and the anions. A cell that passed 0.35 or 25% was dropped.", "known_errors": "The following tests are of the same methods in amorphous In–Ga–Zn oxides, and not in this film. In one cell of InGaZnO₄, Γ alone gave gaps within 0.05 eV (1.1%) of this mesh's in r²SCAN, TASK, HSE06, PBE0, DD-RSH-CAM and G₀W₀, and finer meshes raised r²SCAN's ε∞ by 0.4%. G₀W₀'s gap there, at Γ, was 21% wider from HSE06 than from r²SCAN. Before any ageing, eight cells of InGaZnO₄ that were three times as large had mean gaps at Γ 11 ± 4% narrower in r²SCAN and 7 ± 2% in HSE06 than eight of 168 atoms (with standard errors). So the gap isn't converged in size, probably since a larger cell holds a deeper tail state. In r²SCAN those cells were 1.3 ± 0.8% denser, and their mean bonds 0.1 to 0.2% longer. For ten cells drawn at random across the films, r²SCAN in VASP (at 600 eV, with its own PAW datasets) gave gaps at Γ 1.2 to 2.7% narrower than our DFT code's, and pressures of 0.8 to 1.1 GPa, which our DFT code's stiffnesses turn into 0.8 to 1.2% more volume. With harder datasets, at 750 eV and Γ alone, one of them had −0.6 GPa.", "lab_check": "Measured amorphous oxides with Sn, Si or Mg were compared with the nearest of our films, or with a mean of two. Films with W, Al, Hf or any other added cation weren't checked, nor were any masses, edges or permittivities. Four densities, of In–Si and In–Sn oxides, were 7.2% off in r²SCAN (root mean square), and their changes by 60% of the measured ones, which misses our bars of 5 and 50%. In–Si's three were 5 to 9% too high and In–Sn's 4% too low, but they were measured in different ways. With no bar set, ours were 16 and 21% denser than an ALD Sn–Zn oxide and SnO₂ from solution. The peaks of nine In–O, Sn–O and Zn–O bond lengths were 0.8% off (root mean square), within our bar of 2%. Against six measured gaps of oxides with Sn or Mg, HSE06's were 17 to 45% too narrow (31% on average), which misses our bar of 15%, r²SCAN's 63% and TASK's 36%, while DD-RSH-CAM's were on average 18% too wide. HISS's and DD-PBE0's were 12 and 15% off, either way (root mean squares). No method gave the changes from film to film better than guessing none, though the papers' ways of reading a gap differ by about as much as their films do. A measured gap is an extrapolated onset, which leaves out the tail states that set these.", "cell": 4, "structure_in_r²SCAN": {"cube's_side_Å": 12.6622, "positions_Å": ["In 7.823 11.489 9.836", "In 4.712 0.851 1.937", "In 1.688 8.329 11.320", "In 9.180 0.792 12.006", "In 2.193 1.266 11.821", "In 0.464 9.635 5.719", "In 0.768 2.506 8.402", "In 3.959 3.879 0.891", "In 6.287 4.956 2.838", "In 5.362 10.989 7.644", "In 2.781 6.983 4.423", "In 3.843 3.289 9.606", "In 6.966 11.240 0.771", "In 3.773 6.332 10.698", "In 3.364 10.761 4.404", "In 5.799 8.998 11.003", "In 0.406 11.337 11.888", "In 0.505 3.764 5.035", "In 11.783 0.512 5.142", "In 10.268 9.786 4.299", "In 9.787 10.193 12.091", "In 10.603 3.408 6.953", "In 11.667 9.235 8.963", "In 2.942 8.714 7.974", "In 5.506 8.428 2.345", "In 0.788 5.709 8.369", "In 6.861 5.020 9.220", "In 7.995 8.444 7.956", "In 3.513 10.615 0.990", "In 5.625 0.873 5.574", "In 9.335 11.368 6.941", "In 10.824 12.268 1.861", "In 8.445 6.415 4.942", "In 1.644 11.482 9.037", "In 8.885 7.072 1.794", "In 1.130 4.385 11.248", "In 0.203 9.021 1.527", "In 10.308 4.441 10.133", "In 0.517 4.236 1.907", "In 11.445 6.875 3.658", "In 1.512 0.901 2.375", "In 3.698 5.255 7.013", "In 6.380 2.419 11.312", "In 9.790 3.394 3.216", "In 8.946 7.368 11.074", "In 3.574 3.122 4.426", "In 4.789 12.348 10.870", "In 7.582 1.805 8.073", "In 6.860 10.571 4.442", "In 10.986 0.193 9.164", "Si 5.600 7.950 5.936", "Si 7.204 2.177 1.409", "Si 11.697 6.567 0.026", "Si 2.063 0.623 6.219", "Si 11.484 2.551 0.162", "Si 2.670 6.728 1.532", "Si 10.912 7.176 6.896", "Si 6.556 4.009 6.066", "Si 8.933 0.211 4.127", "Si 6.462 5.744 12.302", "O 8.133 2.367 0.070", "O 7.112 4.787 4.745", "O 2.436 4.930 5.161", "O 11.624 1.641 7.814", "O 12.374 4.262 9.629", "O 6.014 0.342 7.566", "O 5.014 1.666 3.789", "O 11.810 7.021 8.261", "O 7.084 0.469 10.982", "O 3.124 12.213 2.689", "O 9.552 11.524 3.375", "O 7.600 10.486 7.983", "O 3.795 9.630 2.756", "O 3.058 1.946 1.034", "O 7.548 10.310 11.591", "O 12.597 4.212 6.994", "O 7.160 7.511 6.268", "O 5.191 9.373 0.333", "O 9.958 8.431 7.337", "O 9.838 11.981 10.732", "O 1.441 7.428 2.363", "O 1.514 2.838 3.298", "O 10.592 2.879 11.500", "O 2.321 6.814 7.430", "O 11.051 2.906 4.961", "O 12.505 7.953 12.382", "O 8.572 10.085 5.508", "O 9.549 5.430 3.364", "O 3.320 10.747 8.042", "O 2.354 8.916 5.196", "O 7.093 4.949 7.228", "O 4.442 4.149 2.925", "O 5.647 8.822 4.584", "O 0.139 12.581 10.177", "O 3.405 1.441 5.853", "O 7.393 12.636 4.528", "O 11.598 10.999 5.440", "O 6.240 2.908 9.230", "O 1.192 0.053 0.510", "O 11.604 10.631 0.637", "O 9.295 3.233 8.515", "O 9.143 8.453 0.284", "O 0.453 2.790 0.030", "O 1.807 2.542 10.255", "O 2.361 5.123 1.459", "O 7.024 6.934 2.825", "O 5.626 10.830 9.805", "O 8.869 0.232 8.431", "O 0.823 1.579 5.669", "O 6.866 10.087 2.459", "O 4.675 5.287 9.017", "O 7.163 2.483 6.114", "O 9.455 1.334 3.089", "O 0.103 5.361 0.141", "O 11.178 3.346 1.573", "O 7.954 6.155 0.051", "O 9.531 7.909 3.792", "O 5.099 8.801 7.242", "O 2.724 12.026 10.876", "O 10.680 6.151 11.514", "O 9.044 11.812 0.679", "O 11.046 6.803 1.507", "O 12.338 0.246 3.144", "O 6.932 0.620 1.795", "O 1.610 6.307 10.302", "O 4.930 12.076 0.331", "O 1.713 9.880 0.283", "O 3.356 4.375 11.501", "O 4.367 1.723 10.927", "O 3.548 8.392 10.095", "O 10.051 5.900 6.351", "O 12.064 9.033 3.401", "O 5.648 6.894 11.488", "O 7.662 3.316 2.459", "O 4.933 3.825 6.047", "O 12.583 5.198 3.645", "O 10.104 9.030 10.325", "O 11.094 0.979 0.327", "O 8.756 5.737 9.713", "O 10.964 11.044 8.159", "O 11.892 7.709 5.680", "O 1.799 0.605 7.838", "O 4.579 6.718 5.660", "O 7.259 7.996 9.783", "O 5.713 2.547 0.752", "O 2.443 3.894 8.116", "O 0.841 9.587 7.782", "O 5.550 5.331 0.885", "O 0.605 9.855 10.343", "O 5.107 11.382 5.448", "O 1.896 11.812 5.520", "O 6.511 4.498 11.261", "O 3.928 6.922 2.597", "O 2.936 7.250 0.027", "O 9.727 0.376 5.574"], "greatest_shear_stress_from_being_held_cubic_GPa": 1.4}, "network_in_r²SCAN": {"percent_of_atoms_by_their_number_of_bonds": {"In": {"4": 2, "5": 36, "6": 62}, "Si": {"4": 100}, "O": {"2": 1, "3": 61, "4": 38}}, "bonds'_quartiles_Å": {"In–O": [2.104, 2.165, 2.239], "Si–O": [1.616, 1.634, 1.642]}, "percent_of_linked_polyhedra_that_share": {"a corner": 73, "an edge": 25, "a face": 2}, "radius_of_a_cell's_widest_void_to_the_nuclei_Å": 2.4, "Bragg_strength": 0.16, "percent_of_crystal-like_atoms": 3, "mean_Bader_charges_e": {"In": 1.96, "Si": 3.31, "O": -1.38}}, "edge_states_in_HSE06": {"highest_filled": {"atoms_that_it_is_spread_over": 3, "percent_on": {"In": 4, "Si": 1, "O": 95}}, "lowest_empty": {"atoms_that_it_is_spread_over": 130, "percent_on": {"In": 45, "Si": 2, "O": 53}}}, "warnings_on_these_values": ["permittivities: soft_polar_mode", "DD-PBE0's ε∞: coarse_field_mesh"], "values": {"gap, in eV": {"r²SCAN": 1.21, "TASK": 2.15, "HSE06": 2.25, "HISS": 3.22, "DD-PBE0": 3.18, "DD-RSH-CAM": 3.92}, "valence edge against a reference at the O atoms, in eV": {"r²SCAN": -10.19, "TASK": -10.71, "HSE06": -10.96, "HISS": -12.03, "DD-PBE0": -11.55, "DD-RSH-CAM": -12.32}, "conduction edge against a reference at the O atoms, in eV": {"r²SCAN": -8.97, "TASK": -8.56, "HSE06": -8.71, "HISS": -8.81, "DD-PBE0": -8.37, "DD-RSH-CAM": -8.4}, "electron's effective mass, in m₀": {"r²SCAN": 0.245, "TASK": 0.295, "HSE06": 0.262}, "optical permittivity ε∞": {"r²SCAN": 4.05, "DD-PBE0": 3.67}, "ions' part of the static permittivity": {"r²SCAN": 10.0}, "density, in g/cm³": {"r²SCAN": 6.17}, "mean In–O bond, in Å": {"r²SCAN": 2.189}, "mean Si–O bond, in Å": {"r²SCAN": 1.632}, "mean number of bonds of In": {"r²SCAN": 5.6}, "mean number of bonds of Si": {"r²SCAN": 4.0}, "mean number of bonds of O": {"r²SCAN": 3.37}}, "ageing_in_r²SCAN": {"trials": 915, "distinct_lower_forms_found,_summed_over_their_rounds": 3, "lower_forms_taken": 3, "each_cell's_fall_in_energy_eV": [1.0], "like_trials_afterwards_at_random_sites": 24, "falls_of_over_0.04_eV_in_those": []}, "note_on_the_runs": "A run of the ageing, or of its test, holds up to about 50 relaxations, of which only the longest gives the steps and atoms below. A figure in a warning there is one run's.", "run_times": ["anneals by molecular dynamics, and relaxations with a learned potential, and not DFT, 3 runs (155 atoms): 42 to 335 s each on one shared H100.", "r²SCAN relaxation of the atoms and the volume, in our DFT code, 4 runs (155 atoms): 29 to 246 s each on 16 vCPUs (AMD EPYC, Intel Xeon).", "rough r²SCAN relaxations that age the cell, in our DFT code, 306 runs (154 to 156 atoms): 178 to 1,981 s each on 8 vCPUs (AMD EPYC, Intel Xeon).", "r²SCAN relaxations of the ageing's lower forms, in our DFT code, 3 runs (155 atoms): 37 to 198 s each on 16 vCPUs (AMD EPYC, Intel Xeon).", "permittivities by perturbation theory, in r²SCAN and then DD-PBE0, in our DFT code (155 atoms): 73 s on one H100.", "single points in r²SCAN, TASK, HSE06, HISS, DD-PBE0, DD-RSH-CAM, with the search for lower states, in our DFT code (155 atoms): 169 s on one H100.", "effective masses by perturbation theory, in r²SCAN, TASK and HSE06, in our DFT code (155 atoms): 30 s on one H100.", "r²SCAN relaxations that test the cell's ageing, in our DFT code (154 atoms): 1,924 s on 16 vCPUs (Intel Xeon)."]}